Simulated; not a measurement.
{"formula": "CaCuBi", "space_group": "P6_3/mmc", "property": "pair of antisites", "of": {"defect": "Ca and Cu on each other's sites", "ends_as": "another defect, in which an exchanged atom lies far from the site that it was given", "charge": 0}, "method": {"name": "r²SCAN+rVV10 supercell, relaxed in a fixed cell", "program": "dft", "known_error": "It wasn't checked against measurement; in our tests larger cells changed it by up to 0.52 eV, and may change it by more where the two atoms aren't neighbours or leave their sites."}, "notes": ["Two nearby atoms of unlike elements, from among Bi, Ca and Cu, were exchanged in a supercell of 48 atoms that repeats every 11.4 Å, and all atoms were relaxed in the fixed cell.", "The values leave out spin–orbit coupling."], "caution": "The crystal's structure or ground state is in some doubt; see the notes after the results.", "values": {"energy_to_exchange_two_nearby_atoms_eV": 3.14}, "structure": {"cell": {"a": 4.538, "c": 8.198}, "sites": [["Ca", "2a", 0, 0, 0], ["Cu", "2c", "1/3", "2/3", 0.25], ["Bi", "2d", "1/3", "2/3", 0.75]], "relaxed_in": "r²SCAN+rVV10", "starting_structure": "a calculated one from the Materials Project"}, "ground_state": {"method": "r²SCAN+rVV10", "program": "dft", "energy_above_hull_meV_per_atom": 53, "magnetic_order": "none"}, "notes_on_the_results": {"notes": ["The cheapest pair that stays exchanged is Ca–Cu (5.63 Å), whose exchange takes 3.14 eV.", "The exchanged Cu ends 1.4 Å from the site that it was given, so the energy is that of what the swap turns into, and not of a plain pair of antisites. The distances that shorten by 0.4 Å or more, to under 3.6 Å, are 2 Bi–Cu from 3.33 to 2.68 Å, 4 Cu–Cu from 3.33 to 2.54 Å, 1 Bi–Cu from 4.10 to 2.67 Å, 1 Cu–Cu from 4.86 to 2.55 Å, 1 Bi–Ca from 4.10 to 3.19 Å, 1 Bi–Cu from 3.33 to 2.78 Å and 6 more, which may include new bonds. In all, 5 Cu and 1 Ca move by 0.8 to 2.0 Å.", "The swap is set against the supercell relaxed without it, which lies 0.02 eV under the undistorted crystal. A learned potential (PET-OMat) finds the crystal itself ready to distort, as DFT does, so DFT started from the undistorted crystal. Other minima weren't looked for, and one may be lower. Also relaxed: Bi–Cu (4.10 Å), 0.29 eV higher; Bi–Ca (5.63 Å), 2.27 eV higher. That comparison is only on the relaxation's coarser k-points. Ca–Cu (3.33 Å), Bi–Cu (2.62 Å) and Bi–Ca (3.33 Å) don't count, since on relaxing one of the two atoms goes back to its own site. But the exchange of Bi–Cu (2.62 Å) then leaves another defect, with an atom of Cu 2.5 Å from the nearest Cu site. That takes only about 1.6 eV, on the relaxation's k-points and with no further check, so the crystal may disorder more easily than its swap suggests.", "The remaining notes are on the crystal's structure and ground state.", "The ground state's bands, in r²SCAN+rVV10, touch or overlap only slightly, and that functional can close a real gap.", "Spin–orbit coupling takes the ground state's density of states at the Fermi level from 0.03 to 0.06 per eV per atom."]}, "run_times": {"this_property": ["The learned potential PET-OMat, relaxations of a supercell with an antisite pair, 2 runs (48 atoms, 3 defect positions): 36 to 40 s each on 16 vCPUs (Intel Xeon).", "r²SCAN+rVV10 relaxation in a fixed cell, 7 runs (48 atoms, 16 k-points): from 64 s (9 steps) to 5.9 min (20 steps) on 16 vCPUs, summing to 19 min.", "r²SCAN+rVV10 single point, 14 runs (48 atoms): from 37 s (16 k-points, spin-polarised) to 6.0 min (5×5×5 k-mesh) on 16 vCPUs, summing to 28 min.", "r²SCAN+rVV10 single point, 2 runs (6 atoms): 8 s (128 k-points) and 26 s (1,000 k-points) on 4 vCPUs (Intel Xeon).", "Together these used 13 vCPU-hours.", "Its runs, timed or not, include those on the perfect crystal."]}}